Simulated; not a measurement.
{"formula": "Y2Si(PO4)2(P2O7)", "space_group": "P2_12_12", "property": "spin–orbit splittings at the band edges", "method": {"name": "r²SCAN with spin–orbit coupling", "program": "dft", "known_error": "In our tests on 11 semiconductors with no atom heavier than tellurium, r²SCAN's split-off energies were typically 5% under the measured ones (in Carrier and Wei, arXiv:cond-mat/0403409), while its gaps are usually too narrow, and its spin splittings have had only one test against measurement (Sakano et al., arXiv:1205.3005)."}, "notes": ["The bands, and so the gap, were made self-consistent with spin–orbit coupling, with no atom moved.", "Coordinates of k are in the reciprocal axes of the conventional cell.", "The remaining notes are on the crystal's structure and ground state.", "The gap in r²SCAN is typically 20 to 30% too narrow, by our tests."], "structure": {"cell": {"a": 7.008, "b": 16.356, "c": 5.461}, "sites": [["Y", "4c", 0.0938, 0.2837, 0.1324], ["Si", "2a", 0, 0, 0.5374], ["P", "4c", 0.088, 0.1692, 0.686], ["P", "4c", 0.1349, 0.4273, 0.6507], ["O", "2b", 0, 0.5, 0.5707], ["O", "4c", 0.0717, 0.0726, 0.7176], ["O", "4c", 0.0773, 0.7922, 0.8308], ["O", "4c", 0.0871, 0.1856, 0.4153], ["O", "4c", 0.093, 0.3981, 0.9033], ["O", "4c", 0.1226, 0.3656, 0.4512], ["O", "4c", 0.1645, 0.97, 0.3504], ["O", "4c", 0.2354, 0.6986, 0.1749]], "relaxed_in": "r²SCAN", "starting_structure": "a calculated one from the Materials Project"}, "values": {"r²SCAN_gap_without_the_coupling_eV": 6.42, "r²SCAN_gap_with_the_coupling_eV": 6.42, "valence_top_at": "zone-boundary point k = (0, 0, 0.5)", "conduction_bottom_at": "Γ", "valence_spin_splitting_meV": 0, "conduction_spin_splitting_meV": 0, "conduction_spin_splitting_coefficient_α_eV_Å": "under 0.05"}, "ground_state": {"method": "r²SCAN", "program": "dft", "energy_above_hull_meV_per_atom": 11, "magnetic_order": "none"}, "notes_on_the_results": {"notes": ["Without the coupling, neither edge is a threefold level that lies clear of the other bands, so no split-off energy is given.", "Spins at the valence edge: the band's two branches lie within 1 meV of each other. At the zone-boundary point k = (0, 0, 0.5) the level is fourfold, or nearly, so no one linear coefficient describes it.", "Spins at the conduction edge: the band's two branches lie within 1 meV of each other. Near Γ they have no splitting that is linear in k, or one with a coefficient under 0.05 eV Å."]}, "run_times": {"this_property": ["r²SCAN+SOC single point with band energies (44 atoms, 18 k-points, with a search for the band edges over many further k-points): 4.0 min on 16 vCPUs (AMD EPYC)."]}}